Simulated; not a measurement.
{"formula": "CaGeO3", "space_group": "Pnma", "property": "shifts of the vibrations at Γ with pressure", "method": {"name": "harmonic modes at Γ, from force constants by perturbation theory in r²SCAN, in cells with 2% less and more volume, with the shape and atoms relaxed", "program": "The DFT code, with our own scripts for the modes and their slopes", "known_error": "In our tests on 14 insulators without moments, half of 62 measured slopes, all under 10 cm⁻¹ per GPa, were met within 0.4, and nine in ten within 1.1."}, "notes": ["A Grüneisen parameter is −d ln ν/d ln V, and a slope is that times the frequency over the bulk modulus, both at zero pressure and 0 K.", "In our tests, two codes' Grüneisen parameters differed by up to 0.15 for lines above 170 cm⁻¹, and mostly by up to 0.4 for those from 90 to 150, and none under 90 was compared. For a line near 90 cm⁻¹ that pressure softens fast, they were −5.9 and −4.4.", "Polar modes are taken at their transverse frequencies.", "The remaining notes are on the crystal's structure and ground state.", "A real form can lie above another if it is made at high pressure or temperature. DFT can also misrank two forms, as r²SCAN puts rutile above anatase, and hcp Co above bcc.", "The gap in r²SCAN is typically 20 to 30% too narrow, by our tests."], "structure": {"cell": {"a": 5.285, "b": 7.449, "c": 5.261}, "sites": [["Ca", "4c", 0.035, 0.25, 0.493], ["Ge", "4a", 0, 0, 0], ["O", "4c", 0.4882, 0.25, 0.5676], ["O", "8d", 0.2145, 0.5351, 0.7136]], "relaxed_in": "r²SCAN", "starting_structure": "a calculated one from the Materials Project"}, "values": {"highest_mode_slope_cm-1_per_GPa": 6.9, "highest_mode_gruneisen_parameter": 1.72, "least_gruneisen_parameter_of_modes_from_50_cm-1": 0.6, "modes": [{"frequency_cm-1": 150, "symmetry": "Au", "allowed_in": "neither Raman nor infrared", "gruneisen_parameter": 1.4, "slope_cm-1_per_GPa": 1.0, "kinetic_energy_and_motion": "Ge 40%, Ca 38%, O 22%"}, {"frequency_cm-1": 159, "symmetry": "Ag", "allowed_in": "Raman", "gruneisen_parameter": 0.9, "slope_cm-1_per_GPa": 0.7, "kinetic_energy_and_motion": "Ca 66%, O 34%"}, {"frequency_cm-1": 164, "symmetry": "B1u", "allowed_in": "infrared", "gruneisen_parameter": 1.7, "slope_cm-1_per_GPa": 1.4, "kinetic_energy_and_motion": "Ca 66%, Ge 28%"}, {"frequency_cm-1": 169, "symmetry": "B3u", "allowed_in": "infrared", "gruneisen_parameter": 2.1, "slope_cm-1_per_GPa": 1.8, "kinetic_energy_and_motion": "Ca 61%, Ge 31%"}, {"frequency_cm-1": 173, "symmetry": "B2u", "allowed_in": "infrared", "gruneisen_parameter": 1.27, "slope_cm-1_per_GPa": 1.1, "kinetic_energy_and_motion": "Ge 78%, O 22%"}, {"frequency_cm-1": 182, "symmetry": "Ag", "allowed_in": "Raman", "gruneisen_parameter": 1.56, "slope_cm-1_per_GPa": 1.4, "kinetic_energy_and_motion": "O 67%, Ca 33%"}, {"frequency_cm-1": 187, "symmetry": "B2g", "allowed_in": "Raman", "gruneisen_parameter": 0.6, "slope_cm-1_per_GPa": 0.6, "kinetic_energy_and_motion": "O 70%, Ca 30%"}, {"frequency_cm-1": 194, "symmetry": "Au", "allowed_in": "neither Raman nor infrared", "gruneisen_parameter": 1.71, "slope_cm-1_per_GPa": 1.7, "kinetic_energy_and_motion": "Ca 54%, Ge 39%"}, {"frequency_cm-1": 194, "symmetry": "B2g", "allowed_in": "Raman", "gruneisen_parameter": 1.27, "slope_cm-1_per_GPa": 1.2, "kinetic_energy_and_motion": "Ca 68%, O 32%"}, {"frequency_cm-1": 196, "symmetry": "B1g", "allowed_in": "Raman", "gruneisen_parameter": 0.76, "slope_cm-1_per_GPa": 0.8, "kinetic_energy_and_motion": "O 92%"}, {"frequency_cm-1": 210, "symmetry": "Au", "allowed_in": "neither Raman nor infrared", "gruneisen_parameter": 1.31, "slope_cm-1_per_GPa": 1.4, "kinetic_energy_and_motion": "Ge 97%"}, {"frequency_cm-1": 221, "symmetry": "B2u", "allowed_in": "infrared", "gruneisen_parameter": 2.4, "slope_cm-1_per_GPa": 2.7, "kinetic_energy_and_motion": "Ca 63%, O 21%, Ge 16%"}, {"frequency_cm-1": 231, "symmetry": "B3g", "allowed_in": "Raman", "gruneisen_parameter": 2.08, "slope_cm-1_per_GPa": 2.4, "kinetic_energy_and_motion": "Ca 95%"}, {"frequency_cm-1": 234, "symmetry": "B3u", "allowed_in": "infrared", "gruneisen_parameter": 1.67, "slope_cm-1_per_GPa": 2.0, "kinetic_energy_and_motion": "Ca 69%, Ge 21%"}, {"frequency_cm-1": 237, "symmetry": "B1u", "allowed_in": "infrared", "gruneisen_parameter": 1.8, "slope_cm-1_per_GPa": 2.1, "kinetic_energy_and_motion": "Ca 61%, Ge 25%"}, {"frequency_cm-1": 246, "symmetry": "B2g", "allowed_in": "Raman", "gruneisen_parameter": 1.69, "slope_cm-1_per_GPa": 2.1, "kinetic_energy_and_motion": "Ca 96%"}, {"frequency_cm-1": 263, "symmetry": "B1g", "allowed_in": "Raman", "gruneisen_parameter": 1.71, "slope_cm-1_per_GPa": 2.3, "kinetic_energy_and_motion": "Ca 74%, O 26%"}, {"frequency_cm-1": 264, "symmetry": "B3u", "allowed_in": "infrared", "gruneisen_parameter": 2.01, "slope_cm-1_per_GPa": 2.7, "kinetic_energy_and_motion": "Ge 63%, O 35%"}, {"frequency_cm-1": 267, "symmetry": "Ag", "allowed_in": "Raman", "gruneisen_parameter": 1.52, "slope_cm-1_per_GPa": 2.0, "kinetic_energy_and_motion": "Ca 83%, O 17%"}, {"frequency_cm-1": 281, "symmetry": "Au", "allowed_in": "neither Raman nor infrared", "gruneisen_parameter": 1.59, "slope_cm-1_per_GPa": 2.2, "kinetic_energy_and_motion": "O 83%, Ge 17%"}, {"frequency_cm-1": 286, "symmetry": "B2u", "allowed_in": "infrared", "gruneisen_parameter": 1.76, "slope_cm-1_per_GPa": 2.5, "kinetic_energy_and_motion": "O 49%, Ge 49%"}, {"frequency_cm-1": 287, "symmetry": "Ag", "allowed_in": "Raman", "gruneisen_parameter": 1.45, "slope_cm-1_per_GPa": 2.1, "kinetic_energy_and_motion": "O 92%"}, {"frequency_cm-1": 287, "symmetry": "B1u", "allowed_in": "infrared", "gruneisen_parameter": 1.94, "slope_cm-1_per_GPa": 2.8, "kinetic_energy_and_motion": "O 65%, Ge 35%"}, {"frequency_cm-1": 289, "symmetry": "B3u", "allowed_in": "infrared", "gruneisen_parameter": 1.46, "slope_cm-1_per_GPa": 2.1, "kinetic_energy_and_motion": "O 76%, Ge 23%"}, {"frequency_cm-1": 308, "symmetry": "B1u", "allowed_in": "infrared", "gruneisen_parameter": 1.63, "slope_cm-1_per_GPa": 2.5, "kinetic_energy_and_motion": "O 51%, Ge 27%, Ca 22%"}, {"frequency_cm-1": 329, "symmetry": "B2u", "allowed_in": "infrared", "gruneisen_parameter": 1.63, "slope_cm-1_per_GPa": 2.7, "kinetic_energy_and_motion": "Ge 60%, O 32%"}, {"frequency_cm-1": 331, "symmetry": "B3u", "allowed_in": "infrared", "gruneisen_parameter": 1.69, "slope_cm-1_per_GPa": 2.8, "kinetic_energy_and_motion": "O 70%, Ge 29%"}, {"frequency_cm-1": 337, "symmetry": "Ag", "allowed_in": "Raman", "gruneisen_parameter": 1.61, "slope_cm-1_per_GPa": 2.7, "kinetic_energy_and_motion": "O 90%"}, {"frequency_cm-1": 345, "symmetry": "B1u", "allowed_in": "infrared", "gruneisen_parameter": 1.15, "slope_cm-1_per_GPa": 2.0, "kinetic_energy_and_motion": "Ge 54%, O 43%"}, {"frequency_cm-1": 347, "symmetry": "Au", "allowed_in": "neither Raman nor infrared", "gruneisen_parameter": 1.11, "slope_cm-1_per_GPa": 1.9, "kinetic_energy_and_motion": "Ge 83%, O 17%"}, {"frequency_cm-1": 354, "symmetry": "B3g", "allowed_in": "Raman", "gruneisen_parameter": 1.13, "slope_cm-1_per_GPa": 2.0, "kinetic_energy_and_motion": "O 95%"}, {"frequency_cm-1": 365, "symmetry": "B3u", "allowed_in": "infrared", "gruneisen_parameter": 1.79, "slope_cm-1_per_GPa": 3.3, "kinetic_energy_and_motion": "Ge 37%, Ca 36%, O 28%"}, {"frequency_cm-1": 378, "symmetry": "B2u", "allowed_in": "infrared", "gruneisen_parameter": 1.81, "slope_cm-1_per_GPa": 3.4, "kinetic_energy_and_motion": "O 52%, Ge 47%"}, {"frequency_cm-1": 381, "symmetry": "B1g", "allowed_in": "Raman", "gruneisen_parameter": 1.68, "slope_cm-1_per_GPa": 3.2, "kinetic_energy_and_motion": "O 86%"}, {"frequency_cm-1": 384, "symmetry": "B1u", "allowed_in": "infrared", "gruneisen_parameter": 1.75, "slope_cm-1_per_GPa": 3.4, "kinetic_energy_and_motion": "O 55%, Ge 37%"}, {"frequency_cm-1": 386, "symmetry": "Au", "allowed_in": "neither Raman nor infrared", "gruneisen_parameter": 1.9, "slope_cm-1_per_GPa": 3.7, "kinetic_energy_and_motion": "O 74%, Ge 18%"}, {"frequency_cm-1": 404, "symmetry": "B2g", "allowed_in": "Raman", "gruneisen_parameter": 1.27, "slope_cm-1_per_GPa": 2.6, "kinetic_energy_and_motion": "O 96%"}, {"frequency_cm-1": 408, "symmetry": "B1u", "allowed_in": "infrared", "gruneisen_parameter": 1.33, "slope_cm-1_per_GPa": 2.7, "kinetic_energy_and_motion": "O 75%, Ge 25%"}, {"frequency_cm-1": 437, "symmetry": "B1g", "allowed_in": "Raman", "gruneisen_parameter": 3.78, "slope_cm-1_per_GPa": 8.3, "kinetic_energy_and_motion": "O 100%; stretches Ge–O"}, {"frequency_cm-1": 441, "symmetry": "B3g", "allowed_in": "Raman", "gruneisen_parameter": 3.78, "slope_cm-1_per_GPa": 8.4, "kinetic_energy_and_motion": "O 100%; stretches Ge–O"}, {"frequency_cm-1": 452, "symmetry": "Ag", "allowed_in": "Raman", "gruneisen_parameter": 3.31, "slope_cm-1_per_GPa": 7.5, "kinetic_energy_and_motion": "O 100%; stretches Ge–O"}, {"frequency_cm-1": 454, "symmetry": "B1u", "allowed_in": "infrared", "gruneisen_parameter": 0.88, "slope_cm-1_per_GPa": 2.0, "kinetic_energy_and_motion": "O 63%, Ge 23%"}, {"frequency_cm-1": 463, "symmetry": "B2g", "allowed_in": "Raman", "gruneisen_parameter": 1.03, "slope_cm-1_per_GPa": 2.4, "kinetic_energy_and_motion": "O 99%"}, {"frequency_cm-1": 473, "symmetry": "B3u", "allowed_in": "infrared", "gruneisen_parameter": 0.95, "slope_cm-1_per_GPa": 2.2, "kinetic_energy_and_motion": "O 70%, Ge 26%"}, {"frequency_cm-1": 492, "symmetry": "B3g", "allowed_in": "Raman", "gruneisen_parameter": 1.14, "slope_cm-1_per_GPa": 2.8, "kinetic_energy_and_motion": "O 100%"}, {"frequency_cm-1": 501, "symmetry": "Ag", "allowed_in": "Raman", "gruneisen_parameter": 1.2, "slope_cm-1_per_GPa": 3.0, "kinetic_energy_and_motion": "O 100%"}, {"frequency_cm-1": 524, "symmetry": "B2g", "allowed_in": "Raman", "gruneisen_parameter": 1.13, "slope_cm-1_per_GPa": 3.0, "kinetic_energy_and_motion": "O 99%"}, {"frequency_cm-1": 542, "symmetry": "B3u", "allowed_in": "infrared", "gruneisen_parameter": 1.02, "slope_cm-1_per_GPa": 2.8, "kinetic_energy_and_motion": "O 76%, Ge 23%"}, {"frequency_cm-1": 620, "symmetry": "B2u", "allowed_in": "infrared", "gruneisen_parameter": 2.26, "slope_cm-1_per_GPa": 7.0, "kinetic_energy_and_motion": "O 97%; stretches Ge–O"}, {"frequency_cm-1": 624, "symmetry": "Au", "allowed_in": "neither Raman nor infrared", "gruneisen_parameter": 2.41, "slope_cm-1_per_GPa": 7.6, "kinetic_energy_and_motion": "O 97%; stretches Ge–O"}, {"frequency_cm-1": 633, "symmetry": "B3u", "allowed_in": "infrared", "gruneisen_parameter": 2.11, "slope_cm-1_per_GPa": 6.7, "kinetic_energy_and_motion": "O 97%; stretches Ge–O"}, {"frequency_cm-1": 645, "symmetry": "Au", "allowed_in": "neither Raman nor infrared", "gruneisen_parameter": 2.19, "slope_cm-1_per_GPa": 7.1, "kinetic_energy_and_motion": "O 98%; stretches Ge–O"}, {"frequency_cm-1": 654, "symmetry": "B2u", "allowed_in": "infrared", "gruneisen_parameter": 2.1, "slope_cm-1_per_GPa": 6.9, "kinetic_energy_and_motion": "O 98%; stretches Ge–O"}, {"frequency_cm-1": 664, "symmetry": "B1u", "allowed_in": "infrared", "gruneisen_parameter": 2.02, "slope_cm-1_per_GPa": 6.7, "kinetic_energy_and_motion": "O 98%; stretches Ge–O"}, {"frequency_cm-1": 726, "symmetry": "B1g", "allowed_in": "Raman", "gruneisen_parameter": 1.7, "slope_cm-1_per_GPa": 6.2, "kinetic_energy_and_motion": "O 96%; stretches Ge–O"}, {"frequency_cm-1": 760, "symmetry": "B2g", "allowed_in": "Raman", "gruneisen_parameter": 1.74, "slope_cm-1_per_GPa": 6.7, "kinetic_energy_and_motion": "O 100%; stretches Ge–O"}, {"frequency_cm-1": 794, "symmetry": "B3g", "allowed_in": "Raman", "gruneisen_parameter": 1.72, "slope_cm-1_per_GPa": 6.9, "kinetic_energy_and_motion": "O 100%; stretches Ge–O"}], "bulk_modulus_GPa": 199, "percent_change_of_axes_for_1_percent_of_volume": {"a": 0.36, "b": 0.33, "c": 0.31}}, "measured": ["Measured: bulk modulus 194 GPa (orthorhombic perovskite, single crystal, high-pressure single-crystal X-ray diffraction).", "Measured: bulk modulus 198 GPa (orthorhombic GdFeO3-type perovskite, ceramic, ultrasonic measurement).", "Measured: bulk modulus 198 GPa (perovskite, isotropic aggregate)."], "ground_state": {"method": "r²SCAN", "program": "dft", "energy_above_hull_meV_per_atom": 65, "magnetic_order": "none"}, "notes_on_the_results": {"notes": ["A separate calculation of its harmonic spectrum, by frozen waves, found no imaginary mode at its own wavevectors.", "The remaining notes are on the crystal's structure and ground state.", "The crystal lies 65 meV per atom above another structure of this formula, one from the Materials Project in space group I4_1/a."]}, "run_times": {"this_property": ["r²SCAN relaxation in a fixed cell, 4 runs (20 atoms, 200 k-points): from 9 s (1 step) to 19 s (4 steps) on 16 vCPUs, summing to 59 s.", "r²SCAN relaxation in a fixed cell, 2 runs (20 atoms, 200 k-points): 10 s (1 step) and 14 s (2 steps) on 16 vCPUs (AMD EPYC).", "r²SCAN DFPT Γ-point phonons with their ground state, 3 runs (20 atoms, 72 k-points): 40 to 44 s each on 16 vCPUs (AMD EPYC), summing to 2.1 min.", "Together these used 56 vCPU-minutes."]}}